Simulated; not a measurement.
{"formula": "V2CuSn", "space_group": "P4/mmm", "property": "Bader charges", "method": {"name": "r²SCAN, with Bader's analysis of the density", "program": "our DFT code", "known_error": "In our tests on over 100 crystals, our DFT code's and VASP's mean charges of an element differed by 0.01 e in the median, and by about 0.3 e at most, in perchlorates, where our DFT code's match a calculation with all the electrons."}, "notes": ["A Bader charge is not an oxidation state: in a salt it's usually smaller, and in an alloy it also counts how the atoms share the space.", "Our own script averages the atoms' charges, and gives any maximum of the density on a bond between two like atoms of a non-metal or metalloid to those atoms.", "Electrons between the atoms, as in an electride, count as an atom's unless the density has a maximum there.", "The values leave out spin–orbit coupling.", "The remaining notes are on the crystal's structure and ground state.", "r²SCAN can give a metal moments that are too large, or that the real one lacks, and can choose the wrong order.", "r²SCAN's large moments on V made several metals' volumes over 5% too large in our tests."], "structure": {"cell": {"a": 3.822, "c": 4.182}, "sites": [["V", "2e", 0, 0.5, 0.5], ["Cu", "1a", 0, 0, 0], ["Sn", "1c", 0.5, 0.5, 0]], "relaxed_in": "r²SCAN", "starting_structure": "a calculated one from the Alexandria database"}, "values": {"mean_charges_e": {"V": 0.64, "Cu": -0.69, "Sn": -0.59}, "mean_basin_volumes_Å3": {"V": 12.5, "Cu": 15.2, "Sn": 20.9}}, "ground_state": {"method": "r²SCAN", "program": "our DFT code", "energy_above_hull_meV_per_atom": 30, "magnetic_order": "antiferromagnetic"}, "run_times": {"this_property": ["Our DFT code, r²SCAN single point with Bader charges (8 atoms, 726 k-points, spin-polarised): 51 s on 4 vCPUs (Intel Xeon)."]}}